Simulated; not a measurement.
{"formula": "BaSr5S6", "space_group": "C2/m", "property": "refractive index and optical absorption", "method": {"name": "r²SCAN+rVV10 by independent particles, moved to HSE06's gap, without excitons, local fields, phonons or spin–orbit coupling", "program": "dft", "known_error": "In our tests on 54 crystals with direct gaps over 1.2 eV, it missed the refractive index measured below the gap by 3% on average, while Abbe numbers were about a quarter too high, and absorption near the edge was often only half the measured."}, "notes": ["The onsets share the error of HSE06's gap. In our tests on 150 semiconductors to which it gave 1 to 4 eV, HSE06 missed the measured gap by 0.3 eV on average, and was up to about 1 eV too narrow in ionic ones.", "Coordinates of k are in the reciprocal axes of the conventional cell.", "The remaining notes are on the crystal's structure and ground state.", "The gap in r²SCAN+rVV10 is typically 20 to 30% too narrow, by our tests."], "values": {"refractive_index_at_long_wavelengths": 2.08, "electronic_permittivity": 4.32, "refractive_index_at_589_nm": 2.16, "birefringence_at_long_wavelengths": 0.001, "birefringence_at_589_nm": 0.001, "abbe_number": 18, "onset_of_direct_absorption_at_1_per_μm_eV": 3.75, "onset_above_band_gap_eV": 0.39, "onset_of_direct_absorption_at_10_per_μm_eV": 4.0, "direct_absorption_at_589_nm_per_μm": 0, "efficiency_of_an_ideal_solar_cell_0.5_μm_thick_by_direct_absorption_percent": 0.3}, "structure": {"cell": {"a": 7.451, "b": 12.905, "c": 7.448, "beta": 109.5}, "sites": [["Ba", "2a", 0, 0, 0], ["Sr", "2d", 0, 0.5, 0.5], ["Sr", "4g", 0, 0.3331, 0], ["Sr", "4h", 0, 0.1661, 0.5], ["S", "4i", 0.2568, 0, 0.7447], ["S", "8j", 0.2441, 0.329, 0.7456]], "relaxed_in": "r²SCAN+rVV10", "starting_structure": "a calculated one from the Alexandria database"}, "ground_state": {"method": "r²SCAN+rVV10", "program": "dft", "energy_above_hull_meV_per_atom": 11, "magnetic_order": "none"}, "notes_on_the_results": {"notes": ["Every transition is moved up by 0.64 eV, which makes the least direct gap 3.74 eV, as in HSE06. The band gap in HSE06 is 3.36 eV, and without phonons nothing is absorbed between the two.", "The transition across r²SCAN+rVV10's least direct gap, at the zone-boundary point k = (0.5, 0.5, −0.5), is allowed: its Kane energy 2|p|²/m is 2.51 eV, as a mean over polarisations. That is summed over the 2 transitions within about 0.03 eV of the lowest.", "The polarisations' onsets lie close together: their spread, from where one reaches 1 per μm to where all do, is 0.02 eV.", "Up to 11 eV, the mean ε₂, smoothed, has a peak of 6.7 at 8.0 eV."]}, "run_times": {"this_property": ["HSE06 single point with band energies, 2 runs (12 atoms, 3×3×3 k-mesh): 16 s (bands at 4 k-points) and 20 s (bands at 1 k-point) on 16 vCPUs (AMD EPYC).", "r²SCAN+rVV10 single point with independent-particle optics, 2 runs (12 atoms, 60 k-points): 30 s (1 k-point for the optics, 56 empty bands) and 12 min (91 empty bands) on 4 vCPUs (AMD EPYC).", "Together these used 58 vCPU-minutes."]}}